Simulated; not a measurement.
{"formula": "CoPt0.75Sn0.25F6", "space_group": "R-3", "property": "random alloy", "of": {"alloy": "CoPt1-xSnxF6", "x": 0.25}, "method": {"name": "r²SCAN+U (U = 2.3 eV on Co) on a special quasirandom cell of 128 atoms, at 0 K and without the entropy of mixing; the gap is HSE06's without spin–orbit coupling, from that cell's highest filled level to its lowest empty one", "program": "The DFT code, and icet 4.0 for the arrangement", "known_error": "In our tests on 44 magnetic insulators of 3d metals, HSE06 missed the measured gap, mostly an edge of absorption, by 0.7 eV on average, and was usually too wide."}, "notes": ["The gap is that of one small arrangement, whose outermost levels may lie on a few atoms, so it can differ in a larger cell.", "In our tests two codes' mixing energies differed by up to 1.3 meV per atom, which here would be 0.06 eV in the interaction parameter.", "r²SCAN+U can choose the wrong magnetic order for an end member, or give one to a crystal that really has none.", "Spin–orbit coupling is left out, which may narrow the gap.", "The cell holds only 4 Sn atoms, so it is a rough stand-in for a random alloy.", "The distances are means over each shared site's 6 nearest atoms."], "values": {"band_gap_eV": 3.48, "mixing_energy_meV_per_atom": 0.6, "interaction_parameter_eV_per_shared_site": 0.027, "formation_energy_eV_per_atom": -2.065, "net_spin_moment_μB_per_atom": 0.38, "mean_sizes_of_spin_moments_in_atomic_spheres_μB": {"Co": 2.64}, "density_g_per_cm3": 5.76, "volume_Å3_per_atom": 12.57, "volume_above_vegards_law_percent": -0.2, "mean_nearest_neighbour_distances_Å": {"Pt–F": 1.95, "Sn–F": 1.97}}, "structure": {"cell": {"a": 5.035, "c": 13.739}, "sites": [["Co", "3a", 0, 0, 0], [{"Pt": 0.75, "Sn": 0.25}, "3b", 0, 0, 0.5], ["F", "18f", 0.0081, 0.3581, 0.2487]], "relaxed_in": "r²SCAN+U", "starting_structure": "one between the relaxed CoPtF6 and CoSnF6, both begun in the structure of CoPtF6, which is a measured one from the Crystallography Open Database"}, "ground_state": {"method": "r²SCAN+U", "program": "dft", "energy_above_hull_meV_per_atom": 1}, "notes_on_the_results": {"notes": ["The cell's spins were started in the ferromagnetic order that was found for CoPtF6, with its ions' orbitals filled as in the end members. Another cell, which was started in CoSnF6's order, gave a mixing energy of 0.8 meV per atom, at x = 0.25. No other start was tried, so a lower state may exist, and a real alloy's spins may be disordered. The mixing energy is taken from each end member's own lowest state, which for CoSnF6 is antiferromagnetic.", "The structure is the supercell's average, in CoPtF6's symmetry, and the atoms lie up to 0.07 Å from its sites. A learned potential took the relaxation's first steps, and DFT finished it.", "The formation energy is relative to Co's fitted energy, fcc Pt, grey Sn and F₂'s fitted energy."]}, "run_times": {"this_property": ["r²SCAN+U single point, 14 runs: from 5 s (8 atoms, 98 k-points, light settings) to 20 s (8 atoms, 432 k-points, spin-polarised) on 4 vCPUs (AMD EPYC), summing to 2.0 min.", "r²SCAN+U single point, 4 runs (spin-polarised): from 9 s (16 atoms, 64 k-points, light settings) to 28 s (16 atoms, 256 k-points) on 16 vCPUs (AMD EPYC), summing to 70 s.", "r²SCAN+U search for the lowest filling of the orbitals, 5 runs (spin-polarised, light settings): from 5 s to 16 s (both of those: 8 atoms, 3×3×3 k-mesh) on 4 vCPUs (AMD EPYC), summing to 53 s.", "r²SCAN+U relaxation (8 atoms, 98 k-points, spin-polarised, 7 steps): 13 s on 4 vCPUs (AMD EPYC).", "r²SCAN+U single point with band energies, 3 runs (8 atoms, 8×8×8 k-mesh, spin-polarised): from 9 s (bands at 49 k-points) to 14 s (bands at 138 k-points) on 16 vCPUs (AMD EPYC), summing to 32 s.", "r²SCAN+U single point with band energies (8 atoms, 4×4×4 k-mesh, bands at 11 k-points, spin-polarised): 9 s on 4 vCPUs (AMD EPYC).", "r²SCAN+U+SOC single point with band energies (8 atoms, 4×4×4 k-mesh, bands at 11 k-points): 30 s on 4 vCPUs (AMD EPYC).", "The learned potential PET-OMat, first guess at the structure, which DFT may not use (8 atoms): 13 s on 4 vCPUs (Intel Xeon).", "r²SCAN+U single point, 14 runs: from 4 s (8 atoms, 98 k-points, light settings) to 17 s (8 atoms, 392 k-points, spin-polarised) on 4 vCPUs, summing to 2.2 min.", "r²SCAN+U single point, 5 runs (spin-polarised): from 4 s (16 atoms, 54 k-points, light settings) to 18 min (128 atoms, 36 k-points) on 16 vCPUs, summing to 35 min.", "r²SCAN+U relaxation, 2 runs (8 atoms, spin-polarised): 25 s (4×4×4 k-mesh, 6 steps) and 31 s (98 k-points, 7 steps) on 4 vCPUs (Intel Xeon).", "r²SCAN+U relaxation, 2 runs (128 atoms, 8 k-points, spin-polarised, 6 steps): 3.2 to 7.6 min each on 16 vCPUs.", "r²SCAN+U single point with band energies, 5 runs (spin-polarised): from 13 s (16 atoms, 196 k-points, bands at 47 k-points) to 19 min (128 atoms, 3×3×3 k-mesh, bands at 17 k-points) on 16 vCPUs, summing to 38 min.", "The learned potential PET-OMat, relaxations of the shaken end members, with the choice of their supercell, 2 runs (128 atoms): 40 to 46 s each on 4 vCPUs (AMD EPYC).", "icet and the learned potential PET-OMat, search for a special quasirandom structure, and its relaxation to start DFT from, 2 runs (128 atoms): 37 to 43 s each on 4 vCPUs (AMD EPYC).", "HSE06 single point with band energies (128 atoms, 8 k-points, bands at 1 k-point, spin-polarised): 22 min on 32 vCPUs (Intel Xeon).", "Together these used 35 vCPU-hours.", "Of these, the runs added for a random alloy's supercell (methods run: r²SCAN+U, a learned potential, HSE06) used 35 vCPU-hours.", "A calculation may also rest on runs that weren't added for it.", "Its runs, timed or not, include those on its pure end members."]}}